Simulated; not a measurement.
{"formula": "Ba6Au3In", "space_group": "P2_1/m", "property": "pair of antisites", "of": {"defect": "Au and In on each other's sites", "charge": 0}, "method": {"name": "r²SCAN supercell, relaxed in a fixed cell", "program": "dft", "known_error": "It wasn't checked against measurement; in our tests larger cells changed it by up to 0.52 eV, and may change it by more where the two atoms aren't neighbours or leave their sites."}, "notes": ["Two nearby atoms of unlike elements, from among Au, Ba and In, were exchanged in a supercell of 60 atoms that repeats every 13.6 Å, and all atoms were relaxed in the fixed cell.", "An element's sites are numbered in the order in which the structure lists them.", "The values leave out spin–orbit coupling."], "values": {"energy_to_exchange_two_nearby_atoms_eV": 0.4}, "structure": {"cell": {"a": 13.648, "b": 4.753, "c": 14.086, "beta": 108.67}, "sites": [["Ba", "2e", 0.0254, 0.25, 0.3881], ["Ba", "2e", 0.1079, 0.25, 0.9453], ["Ba", "2e", 0.3746, 0.25, 0.5338], ["Ba", "2e", 0.5758, 0.25, 0.9075], ["Ba", "2e", 0.7043, 0.25, 0.2452], ["Ba", "2e", 0.7741, 0.25, 0.7342], ["Au", "2e", 0.0554, 0.25, 0.1637], ["Au", "2e", 0.3401, 0.25, 0.9209], ["Au", "2e", 0.8163, 0.25, 0.4991], ["In", "2e", 0.4479, 0.25, 0.2961]], "relaxed_in": "r²SCAN", "starting_structure": "a calculated one from the Alexandria database"}, "ground_state": {"method": "r²SCAN", "program": "dft", "energy_above_hull_meV_per_atom": 39, "magnetic_order": "none"}, "notes_on_the_results": {"notes": ["The cheapest pair that stays exchanged is Au3–In (4.93 Å), whose exchange takes 0.40 eV.", "The mean distance to the atoms that were nearest to each site goes from 3.39 to 3.54 Å with In on Au3's site (6 Ba, which end at 3.42 to 3.70 Å) and from 3.72 to 3.65 Å with Au on In's site (8 Ba, which end at 3.52 to 3.93 Å).", "A learned potential (PET-OMat) gave DFT its first guesses, and found no other low minimum by pushing the atoms around this pair, leaving aside any in which it goes back. Also relaxed: Au1–In (5.08 Å), 0.15 eV higher; Au2–In (5.01 Å), 0.27 eV higher; Au2–In (5.39 Å), 0.30 eV higher; Ba3–In (3.79 Å), 0.64 eV higher; Ba4–In (3.66 Å), 0.67 eV higher; Ba1–In (6.30 Å), 0.71 eV higher; Ba6–In (3.76 Å), 1.00 eV higher; Au3–Ba5 (5.85 Å) from its first guess, 1.68 eV higher; Au1–Ba1 (5.79 Å), 1.72 eV higher; Au2–Ba4 (5.78 Å) from a pushed guess, 1.84 eV higher; Au2–Ba5 (5.57 Å), 1.86 eV higher; Au3–Ba5 (5.85 Å) from a pushed guess, 1.92 eV higher; and 2 more. Part of that comparison is only on the relaxation's coarser k-points. Au2–Ba5 (3.25 Å), Au1–Ba1 (3.32 Å), Au1–Ba6 (3.32 Å), Au1–Ba2 (3.37 Å), Au2–Ba4 (3.32 Å), Au2–Ba2 (3.30 Å), Au1–Ba2 (3.28 Å), Au2–Ba4 (3.28 Å), Au3–Ba1 (3.26 Å), Ba3–In (3.68 Å), Au3–Ba6 (3.54 Å), Au3–Ba3 (3.45 Å) and Au3–Ba5 (3.41 Å) don't count, since on relaxing one of the two atoms goes back to its own site. Au3–Ba5 (5.85 Å), which is much dearer, fails a check, so its own energy is unsure. Of the 35 atoms over 5.3 Å away, it moves 14 by more than the 0.5 Å that is allowed. The largest such move is Ba's 1.32 Å, so the supercell may be too small for it, or the crystal unstable. Further pairs were relaxed only with that potential, which puts Ba5–In (3.79 Å), Ba2–In (5.59 Å), Au3–Ba4 (6.89 Å) and 8 more higher, though it can misrank them, but can't rule out Au3–Ba1 (3.67 Å), Au2–Ba1 (5.97 Å), Au1–Ba5 (5.27 Å) and 5 more."]}, "run_times": {"this_property": ["The learned potential PET-OMat, relaxations of a supercell with an antisite pair, 2 runs (60 atoms): 1.7 min (36 defect positions) and 1.9 min (9 defect positions) on 16 vCPUs (AMD EPYC).", "r²SCAN relaxation in a fixed cell, 30 runs (60 atoms, 6 k-points): from 34 s (5 steps) to 8.6 min (18 steps) on 16 vCPUs, summing to 96 min.", "r²SCAN single point, 8 runs: from 73 s (20 atoms, 180 k-points) to 16 min (60 atoms, 60 k-points) on 16 vCPUs, summing to 47 min.", "r²SCAN single point (20 atoms, 18 k-points): 38 s on 4 vCPUs (Intel Xeon).", "Together these used 39 vCPU-hours.", "Its runs, timed or not, include those on the perfect crystal."]}}